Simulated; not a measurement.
{"formula": "CaPd2Zn9", "space_group": "I4_1/amd", "property": "relaxed structure and formation energy", "method": {"name": "r²SCAN", "program": "dft", "known_error": "On alloys and other crystals with few anions or none in our tests, it missed measured formation enthalpies by 0.05 eV per atom and volumes by 1.5% on average. Its competing phases and elements may have used any of our builds. Put on one zero, their energies agreed within 0.13 meV per atom in nine of ten, but about one magnetic run in fifty ended in another state."}, "notes": ["A learned potential took the relaxation's first steps, and DFT finished it. No distortion of lower symmetry was looked for, except any that an order of spins or orbitals brings, so the crystal may be unstable against one.", "The hull is built from a list of measured and predicted phases of these elements, in the same method. Most of those were relaxed by a learned potential and then loosely by DFT, which in a few left the potential's cell as it was.", "In our tests the cohesive energies of 22 transition metals missed by 0.4 eV per atom on average, and a compound carries its elements' errors in proportion.", "The states at the Fermi level are averaged over about 0.1 eV.", "A label such as Zn1 counts that element's sites, in the structure's order.", "The formation energy is relative to fcc Ca, fcc Pd (ferromagnetic in r²SCAN, unlike the real metal; the moments lower that metal by about 10 meV per Pd atom) and hcp Zn.", "Our list of phases has no other structure of this formula, so none was compared."], "structure": {"origin_choice": 2, "cell": {"a": 10.48, "c": 6.907}, "sites": [["Ca", "4a", 0, 0.75, 0.125], ["Pd", "8d", 0, 0, 0.5], ["Zn", "4b", 0, 0.25, 0.375], ["Zn", "32i", 0.1218, 0.0414, 0.1797]], "relaxed_in": "r²SCAN", "before_relaxation": {"source": "a calculated one from the Alexandria database", "space_group": "I4_1/amd", "origin_choice": 2, "cell": {"a": 10.62, "c": 7.006}, "sites": [["Ca", "4a", 0, 0.75, 0.125], ["Pd", "8d", 0, 0, 0.5], ["Zn", "4b", 0, 0.25, 0.375], ["Zn", "32i", 0.1213, 0.0419, 0.179]]}}, "values": {"formation_energy_eV_per_atom": -0.354, "energy_above_hull_meV_per_atom": 14, "cohesive_energy_eV_per_atom": 2.31, "band_gap_eV": 0.0, "states_at_fermi_level_per_eV_per_atom": 0.44, "unenhanced_sommerfeld_coefficient_mJ_per_K2_per_mol_of_atoms": 1.04, "density_g_per_cm3": 7.37, "volume_Å3_per_atom": 15.8, "magnetic_order": "none", "dimensions_of_bonding": 3, "is_polar": false, "nearest_neighbours_Å": {"Zn–Zn": 2.55, "Pd–Zn": 2.59, "Ca–Zn": 3.29}, "neighbours": {"Ca": "18 Zn (8 at 3.29, 8 at 3.33 and 2 at 3.45 Å) and 4 Pd at 3.68 Å", "Pd": "10 Zn (4 at 2.59, 4 at 2.61 and 2 at 2.76 Å) and 2 Ca at 3.68 Å", "Zn1": "4 Pd at 2.76 Å, 8 Zn at 2.87 Å and 2 Ca at 3.45 Å", "Zn2": "8 Zn at 2.55 to 2.99 Å, 2 Pd at 2.59 and 2.61 Å and 2 Ca at 3.29 and 3.33 Å"}, "lowest_mixture_of_other_formulas": [{"formula": "Ca2Pd4Zn13", "space_group": "R3m", "share_of_atoms": 0.63, "formation_energy_eV_per_atom": -0.43, "structure_is_from": "our own calculations"}, {"formula": "Ca4Zn51", "space_group": "R-3", "share_of_atoms": 0.234, "formation_energy_eV_per_atom": -0.196, "structure_is_from": "the Materials Project"}, {"formula": "PdZn3", "space_group": "I4/mmm", "share_of_atoms": 0.136, "formation_energy_eV_per_atom": -0.376, "structure_is_from": "the Materials Project"}], "energy_above_that_mixture_meV_per_atom": 14}, "notes_on_the_results": {"notes": ["The relaxed crystal is itself among the listed phases, one from Alexandria.", "No lower state came from starting with parallel or opposed spins."]}, "run_times": {"relaxation_and_ground_state": ["The learned potential PET-MAD, first guess at the structure, which DFT may not use (24 atoms): 13 s on 4 vCPUs (AMD EPYC).", "r²SCAN single point, 2 runs (24 atoms): 36 s (96 k-points, light settings) and 50 s (32 k-points, spin-polarised) on 4 vCPUs (Intel Xeon).", "r²SCAN single point, 10 runs: from 7 s (24 atoms, 6×6×6 k-mesh, light settings) to 2.5 min (48 atoms, 108 k-points, spin-polarised, light settings) on 16 vCPUs, summing to 6.3 min.", "r²SCAN relaxation (24 atoms, 96 k-points, 5 steps): 17 s on 16 vCPUs (Intel Xeon).", "r²SCAN single point with band energies (24 atoms, 160 k-points, bands at 81 k-points): 42 s on 16 vCPUs (Intel Xeon).", "Together these used 2.1 vCPU-hours."]}}